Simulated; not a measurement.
{"formula": "Li3HfV2Se6", "space_group": "C2/m", "property": "effective masses", "method": {"name": "r²SCAN without spin–orbit coupling or phonons, as the bare bands' conductivity masses, averaged over each edge's carriers at 300 K", "program": "The DFT code and BoltzTraP2 26.3.1"}, "notes": ["A carrier's mass is the harmonic mean over directions.", "The distance to the next band is the least at one k-point, among the states within 0.1 eV of the edge.", "The masses are averaged over magnetic domains.", "The moments are held in their order, which a real crystal may have lost at 300 K. Another order, even of nearly the same energy, can halve or double a heavy mass.", "Values are capped at 50 mₑ. A heavier mass is only rough, and the interpolation's noise can make it far too light.", "The remaining notes are on the crystal's structure and ground state.", "r²SCAN can choose the wrong magnetic order, or give one to a crystal that really has none."], "caution": "Some of these results are doubtful; see the notes after them.", "values": {"electron_mass_mₑ": 29, "electron_masses_by_direction_mₑ": {"along b": 15, "at 2° from a": 32, "at 2° from the normal to the ab plane": "over 50"}, "electron_density_of_states_mass_mₑ": 15, "effective_density_of_conduction_states_at_300_K_per_cm3": 1.5e+21, "distance_to_the_next_conduction_band_of_its_spin_eV": 0.84, "hole_mass_mₑ": 2.7, "hole_masses_by_direction_mₑ": {"along b": 1.9, "at 11° from a": 2.4, "at 11° from the normal to the ab plane": 6.8}, "hole_density_of_states_mass_mₑ": 3.3, "effective_density_of_valence_states_at_300_K_per_cm3": 1.5e+20, "distance_to_the_next_valence_band_of_its_spin_eV": 0.01}, "structure": {"cell": {"a": 6.429, "b": 11.274, "c": 6.772, "beta": 108.53}, "sites": [["Li", "2a", 0, 0, 0], ["Li", "4g", 0, 0.3382, 0], ["Hf", "2d", 0, 0.5, 0.5], ["V", "4h", 0, 0.1729, 0.5], ["Se", "4i", 0.2366, 0, 0.7319], ["Se", "8j", 0.2499, 0.3318, 0.7391]], "relaxed_in": "r²SCAN", "starting_structure": "a calculated one from the Alexandria database"}, "ground_state": {"method": "r²SCAN", "program": "dft", "energy_above_hull_meV_per_atom": 1, "magnetic_order": "antiferromagnetic"}, "notes_on_the_results": {"notes": ["Electrons: 15.0 mₑ along b, 31.6 at 2° from a and 160 at 2° from the normal to the ab plane, with a harmonic mean of 28.7. Their density-of-states mass, with all bands and valleys, is 15.3 mₑ. At the edge's own wavevector, the next band of its spin lies 1.29 eV higher. Among the states within 0.1 eV of the edge, that vertical distance falls to about 0.84 eV.", "The gap of these bands, 0.41 eV, is well under HSE06's, 1.00, but HSE06 can overstate the gaps of such compounds, so either may be the nearer.", "The real crystal may be a metal, without these band edges.", "The magnetic cell is twice as large as the crystal's primitive cell. That folds the bands, so the next band can be the same one, brought from another wavevector.", "The remaining notes are on the crystal's structure and ground state.", "In its magnetic order, a distortion strains the crystal by up to 0.7% and shifts atoms by up to 0.10 Å, which is averaged out in the structure that is given.", "Without a U, the gap in r²SCAN of a compound with moments on an open d shell can be several times too narrow."], "on_the_method": {"known_error": "We have no test on magnets or on bands as narrow as its electrons', whose masses depend strongly on the functional, and whose real carriers often hop as small polarons."}}, "run_times": {"this_property": ["r²SCAN single point with band energies, 6 runs (24 atoms, 96 k-points, spin-polarised): from 88 s (bands at 1 k-point) to 5.9 min (bands at 320 k-points) on 16 vCPUs (Intel Xeon), summing to 21 min.", "BoltzTraP2, band interpolation and Boltzmann transport (24 atoms, 12 bands, 586 irreducible k-points): 7 s on 4 vCPUs (Intel Xeon).", "Together these used 5.7 vCPU-hours."]}}